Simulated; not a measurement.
{"formula": "ZnSiO3", "space_group": "C2/c", "property": "point defect", "of": {"defect": "interstitial O"}, "method": {"name": "r²SCAN supercell at one k-point, searched from several starting structures in PBEsol, corrected for its size, and set against HSE06's band edges", "program": "VASP 6.6.1, with our DFT code for the band edges and the permittivity, and pydefect 0.10.1 for the correction", "known_error": "This sort of defect wasn't checked systematically, but donors' levels deeper than 0.1 eV were 0.4 eV from measured ones on average, and anion vacancies' 0.6 eV, and localised holes were up to 0.8 eV too deep; formation energies were 0.5 eV off for Schottky and Frenkel pairs, nearly all in halides, and a like calculation of neutral oxygen vacancies was 0.8 eV off."}, "notes": ["Charges from +2 to −2 were calculated, in a supercell of 80 atoms whose images lie 9.8 Å apart. There, at one mean-value k-point, away from Γ, VASP relaxed 16 defect structures with PBEsol, and then, with r²SCAN, the best at each charge that the defect held. A relaxation stops, often at its first step in the second functional, once it is predicted to gain under 4 meV more in the first or 8 meV in the second, and that gain is counted. One that runs out of steps may have up to 50 meV left. The size correction (after Kumagai and Oba) uses a static permittivity of 6.1 to 9.9 by axis.", "The remaining notes are on the crystal's structure and ground state.", "The measured crystal that matches it was made under high pressure, and may be only metastable at normal pressure.", "The gap in r²SCAN is typically 20 to 30% too narrow, by our tests."], "caution": "Some of these results are doubtful; see the notes after them.", "structure": {"cell": {"a": 9.8, "b": 9.204, "c": 5.294, "beta": 111.72}, "sites": [["Zn", "4e", 0, 0.109, 0.25], ["Zn", "4e", 0, 0.766, 0.25], ["Si", "8f", 0.1976, 0.4154, 0.2334], ["O", "8f", 0.1207, 0.2606, 0.1253], ["O", "8f", 0.1231, 0.0865, 0.644], ["O", "8f", 0.1448, 0.4735, 0.4737]], "relaxed_in": "r²SCAN", "starting_structure": "a measured one from the Crystallography Open Database"}, "values": {"host_band_gap_eV": 5.54, "stable_charges": [1, 0, -1, -2], "transition_levels": [{"charges": "+1/0", "above_valence_band_eV": 1.2, "below_conduction_band_eV": 4.34}, {"charges": "0/-1", "above_valence_band_eV": null, "below_conduction_band_eV": null}, {"charges": "-1/-2", "above_valence_band_eV": 3.0, "below_conduction_band_eV": 2.54, "kind": "hole localised at the defect"}], "formation_energy_with_fermi_level_at_valence_band_top_eV": {"+1": 1.94, "0": 3.14, "-1": 5.6, "-2": 8.6}, "formation_energy_with_fermi_level_in_mid_gap_eV": 2.83, "growth_for_these_energies": {"favours_the_defect": "most", "chemical_potentials_from_elements_at_0_K_eV": {"O": -1.1}, "in_equilibrium_with": ["the phases into which the crystal would decompose, in its place", "O₂ gas at 1000 K and 1 bar"]}, "opposite_growth": {"chemical_potentials_from_elements_at_0_K_eV": {"O": -3.39}, "in_equilibrium_with": ["the phases into which the crystal would decompose, in its place", "elemental Zn", "solid SiO₂ from the Materials Project"], "adds_to_formation_energy_eV": 2.29}, "unpaired_electrons": {"+1": 1, "0": 0, "-1": 1, "-2": 0}, "capture_of_a_carrier": {"charge_before": -1, "captures": "electron", "zero_phonon_line_eV": 2.54, "relaxation_energy_eV": 1.7, "mean_phonon_energy_meV": 81, "huang_rhys_factor": 20.9, "classical_barrier_to_nonradiative_capture_eV": 0.11, "emission_peak_if_radiative_eV": null, "emission_width_at_300_K_eV": null}}, "ground_state": {"method": "r²SCAN", "program": "our DFT code", "energy_above_hull_meV_per_atom": 28, "magnetic_order": "none"}, "notes_on_the_results": {"notes": ["Aligned by the mean electrostatic potential, HSE06's valence-band top lies 0.98 eV below r²SCAN's, and its conduction-band bottom 0.37 eV above r²SCAN's, whose gap is 4.19 eV with the supercell's settings. Unless it is said below, a deep level stays put while those edges move, so its depth changes by that edge's shift.", "The level (0/−1) isn't settled, since if the localised hole comes out too deep, it comes out too near the valence band. The crossing (0/−2) doesn't depend on that, and lies 2.73 eV above the valence-band top. At the level (−1/−2) the hole is localised on a pair of O that were 2.23 Å apart. Its energy is taken from the orbital that it empties, in the distorted cell with that orbital filled, since r²SCAN would spread it out, and moves with the valence-band top from r²SCAN to HSE06.", "At a charge of −2, it has 2 Si at 1.69 to 1.81 Å and 1 Zn at 2.00 Å, and one O atom has moved 0.9 Å away from it. At a charge of 0, it has 1 O at 1.52 Å and 1 Si at 1.68 Å. At a charge of +1, with one unpaired electron and 61% of the atoms' spin on one O, it has 1 O at 1.38 Å. At a charge of −1 the defect has the localised hole. It is shared by two O, which close from 2.23 to 2.02 Å and hold 49% and 40% of its orbital.", "These energies put the crystal 28 meV per atom above its competing phases of other formulas, which is within the functional's error, so it is taken as level with them, which narrows the chemical potentials' range or fixes them. From its element at 0 K, whatever else that would form, it costs 1.10 eV less.", "At a charge of −1 the defect can capture an electron from the conduction-band bottom, which frees 2.54 eV. The atoms then move, by 3.3 amu^½ Å in mass-weighted distance, and give 1.70 eV to phonons, so the emission peaks at 0.85 eV. Of that relaxation, 0.45 eV is the correction for the cell's size, mostly for the ions' polarisation beyond it. The motion and its forces are only those within the cell. By the forces that set off that motion, the phonons' mean energy is 81 meV, and so the Huang–Rhys factor is 21. That makes the band 0.87 eV wide at half its height in the cold, and 0.91 eV at 300 K. The two states' parabolas cross 0.11 eV up, which is the classical barrier to capture without light. Any error in HSE06's gap passes into these energies. Stiff modes rule the phonons' mean energy, so the Huang–Rhys factor is a lower bound. By these energies so much of what the capture frees goes to phonons that it would hardly give light, so its peak and width are only for information. In our tests in GaN, this method's emission peaks were 0.15 to 0.9 eV too low.", "These further numbers aren't settled. A state at a charge of +2 isn't counted, since this method can't put a further, loosely held hole on the same footing as the trapped first one. If it is counted, then by r²SCAN's own states, at +2, +1, 0, −1 and −2, without the trapped one, (+2/+1) lies 0.14 eV above the valence-band top.", "By this method a hole also traps itself in the perfect crystal, by 0.60 eV, so no more than the rest of its depth binds it to the defect.", "These numbers aren't settled, and are only for information. Counted from the valence-band top, the runs put the level (0/−1) at 2.45 eV.", "O₂ is taken as no richer than at 1000 K and 1 bar, and all else is at 0 K. With the Fermi level less than 1.24 eV below the conduction-band bottom its energy is below zero, so it would form until it had pushed the Fermi level back.", "The charge −1 is stable by only 0.27 eV, which is within this method's error, so it may not be stable at all. Each charge's spin was chosen in PBEsol, at a k-point that splits degenerate levels, so a higher one may be the true one. Only its likeliest places were calculated, so a lower one may have been missed. Only the nearest neighbours are listed, so longer bonds may be left out. HSE06 often makes so wide a gap too narrow, by a few tenths of an eV or, in the widest, by over 2 eV, so levels may lie further from one edge or both than is given, and one just inside the true gap may be missed. The edges' error also passes into the formation energies of charged states, and of those with a shallow or localised carrier."]}, "run_times": {"this_property": ["Our DFT code, r²SCAN single point (20 atoms, 45 k-points): 14 s on 4 vCPUs (Intel Xeon Platinum 8259CL).", "Our DFT code, HSE06 single point with band energies (20 atoms, 24 k-points, bands at 1 k-point): 40 s on 16 vCPUs (AMD EPYC).", "Our DFT code, r²SCAN single point with band energies (20 atoms, 90 k-points, bands at 4 k-points): 15 s on 4 vCPUs (AMD EPYC).", "Our DFT code, r²SCAN DFPT Γ-point phonons, permittivity and Born charges with their ground state (20 atoms, 45 k-points, further k-points of its own for the field's response): 4 s on one H100 GPU.", "pydefect, finite-size charge corrections, 24 runs: 2 to 3 s each on 4 vCPUs (AMD EPYC), summing to 58 s.", "Its runs, timed or not, include those on the perfect crystal, and any on an element, but not those behind its hull of competing phases."]}}